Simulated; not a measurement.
{"formula": "KNbO3", "space_group": "Pm-3m", "property": "relaxed structure and ground state", "method": {"name": "PBEsol", "program": "dft", "in_general": "The crystal is relaxed with density functional theory in a plane-wave PAW code, using PBEsol, a GGA functional, with spin. DFT starts from a learned potential's guess (PET-MAD or PET-OMat) where that lies near the starting structure, and from the starting structure too where the guess goes far. A few collinear magnetic orders are tried wherever a moment survives, and the relaxation keeps the starting symmetry unless such an order lowers it. All this is at 0 K, for perfectly ordered crystals, without zero-point energy, spin–orbit coupling, a Hubbard U or long-range dispersion forces."}, "structure": {"cell": {"a": 3.987}, "sites": [["K", "1a", 0, 0, 0], ["Nb", "1b", 0.5, 0.5, 0.5], ["O", "3c", 0, 0.5, 0.5]], "relaxed_in": "PBEsol", "starting_structure": "a calculated one from the Materials Project", "before_relaxation": {"space_group": "Pm-3m", "cell": {"a": 4.09}, "sites": [["K", "1a", 0, 0, 0], ["Nb", "1b", 0.5, 0.5, 0.5], ["O", "3c", 0, 0.5, 0.5]]}}, "values": {"volume_Å3_per_atom": 12.67, "density_g_per_cm3": 4.72, "formation_energy_eV_per_atom": -2.593, "band_gap_eV": 1.52, "least_direct_gap_eV": 2.18, "magnetic_order": "none"}, "measured": ["Measured at an unlisted temperature, in space group Amm2: a = 3.971 Å, b = 5.697 Å and c = 5.720 Å (Katz and Megaw, Acta Crystallographica, 1967; COD 2310011). The relaxed volume is 2.0% smaller. The relaxed crystal is more symmetric than the measured one: its cell's shape differs by strains of up to 1.1%, and its atoms are displaced by up to 0.12 Å."], "notes_on_the_results": {"notes": ["Relaxed KNbO₃: space group Pm-3m, 5 atoms in the primitive cell, 12.67 Å³ per atom, 4.72 g/cm³", "Neighbours: K has 12 O at 2.82 Å [KO₁₂ cuboctahedron]. Nb has 6 O at 1.99 Å [NbO₆ octahedron]. O has 2 Nb at 1.99 Å (180° apart) and 4 K at 2.82 Å. The shortest K–Nb distance is 3.45 Å, K–K 3.99 Å and Nb–Nb 3.99 Å.", "Formation energy: −2.593 eV per atom, from bcc K (space group Im-3m), bcc Nb (space group Im-3m) and O₂ molecules.", "Magnetism: no moments survive from a start with parallel spins.", "Band gap (PBEsol): 1.52 eV, indirect, from R to Γ. The least direct gap is 2.18 eV, at Γ."]}, "run_times": {"this_calculation": ["The learned potential PET-MAD, first guess at the structure, which DFT may not use (5 atoms): 11 s on 4 vCPUs (AMD EPYC).", "PBEsol single point, 2 runs (5 atoms): 1 s (686 k-points) and 2 s (128 k-points, spin-polarised) on 4 vCPUs (Intel Xeon).", "PBEsol relaxation (5 atoms, 128 k-points, 4 steps): 4 s on 4 vCPUs (Intel Xeon).", "PBEsol single point with band energies, 2 runs (5 atoms, 128 k-points): 1 s (bands at 44 k-points) and 2 s (bands at 4 k-points) on 4 vCPUs.", "Together these used 84 vCPU-seconds."]}}